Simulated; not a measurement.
{"material": "amorphous SiO₂/largely crystalline HfO₂ with an oxide layer of 50% Al and 50% Ta, at 10.9×10¹⁴ cations/cm²", "family": "thinner and thicker dipole layers between amorphous silica and largely crystalline hafnia", "design": {"dopant": "Ta", "codopant": "Al", "share": 50, "cations": 12}, "added_cations_1e14_per_cm2": {"Al": 5.44, "Ta": 5.44}, "method": "Learned potentials made this structure. NEP89 quenched the two films, and PET-MAD relaxed them, and then, with every mass set to 25 u, melted the middle of the stack at 5000 K, held it at 3200 K for 4.5 ps, cooled it to 1400 K in 9 ps and then to 100 K, and relaxed it. r²SCAN at 500 eV (PAW, Γ point, dipole correction) then relaxed it for up to 12 steps, towards 0.12 eV/Å. Atoms tagged 0 stayed where the potentials put them, and those tagged 2 moved as one body. The undoped stacks' and crystalline oxides' values were calculated beforehand in the DFT code, with the same PAW files. A threshold shift is the vacuum step of a blank, which is the same stack with a layer of HfO₂, less this stack's. The blank's layer has as many cations as this one. What HSE06 adds to the blank is taken from a blank with eight. No cell was tested for whether bonds still join the silica to the hafnia.", "check_against_measurements": "At this dose the method failed its check. With La, Al and Y, mean shifts from the blank were 0.37 V off, where predicting no shift gives 0.29, though the three came out in the measured order. From the stack with no layer, which wasn't the check's zero, they were 0.20 V off. The measured values were interpolated or scaled from other doses, and the other elements and quantities are unchecked at this one. Measured with Al alone, in other stacks: +40 mV for each 10¹⁴/cm² (Suarez-Segovia et al., IEEE Electron Device Letters), and +0.12 V for 0.56 nm of its oxide (Zheng et al., IEEE Transactions on Electron Devices, 2022). Measured with Ta alone, in other stacks: about +0.1 V from a cap of unknown dose (Sato et al., VLSI Symposium 2008).", "limits": "There is no silicon channel, gate metal or fixed charge, and the layer was put at the interface by hand. The potentials have no explicit long-range electrostatics. PET-MAD's energies favour large dipoles more than r²SCAN's do, so it probably exaggerates differences between layers. The slab's free faces can set its gap. The melt's height is fixed by an assumed volume for each oxide, which the added thickness mostly repeats.", "note": "This is one small glass. Its step scatters from glass to glass by 0.6 to 1.2 V, depending on the layer, so only the mean of many is a prediction. A state's shares are as the DFT code divides it among the atoms, and another division would give other shares.", "zero_of_the_shifts": "The blank only adds HfO₂ to HfO₂, which should shift nothing, yet its vacuum step lies 0.41 ± 0.05 V from that of the stack with no layer, for an unknown cause. So the zero of these shifts is unsure by about that much, and those from the blank were mostly more negative than the measured ones.", "threshold_shift_of_all_cells_V": {"mean": 0.024, "standard_error": 0.073, "cells": 128, "mean_from_the_stack_with_no_layer": 0.434}, "r2SCAN": {"vacuum_step_hafnia_less_silica_eV": -0.009, "slab_gap_eV": 3.056, "highest_filled_state_shares": {"O": 0.96, "Si": 0.0, "Hf": 0.04, "Al": 0.0, "Ta": 0.0}, "lowest_empty_state_shares": {"O": 0.36, "Si": 0.02, "Hf": 0.03, "Al": 0.01, "Ta": 0.59}, "threshold_shift_V": -1.444, "largest_force_left_eV_per_angstrom": 0.081, "dopants": {"Al": {"effective_coordination_number": 4.25, "oxygen_bond_angstrom": 1.789, "share_of_its_oxygens_on_Si": 0.2, "share_of_its_oxygens_on_Hf": 0.5}, "Ta": {"effective_coordination_number": 4.78, "oxygen_bond_angstrom": 1.918, "share_of_its_oxygens_on_Si": 0.33, "share_of_its_oxygens_on_Hf": 0.44}}, "Si_O_Si_bridges": 41, "oxygens_on_one_Si": 13, "O_O_bonds": 0}, "structure_from_the_learned_potentials": {"cell_angstrom": [10.5, 10.5, 30.0], "elements": "O Si O Si O O Si Si O Si O Si O O O O Si O O O O Si Si O O O Si O O O O O Si O O O O Si O O O O Si O O Si Si Si O O O Si O O Si O O O O O O Si Si O O O O O Si Si Si Si O O O O O Hf O Hf O Hf O O O O Hf O O O Hf O O O Hf Hf O O O O O Hf O O O Hf O O O O O Hf Hf Hf Hf Hf Hf O O Hf O O O O Hf Hf O Hf O O Hf O Hf O O O O Hf Hf Hf O O O O O Al O O O Ta O Al Al Al O O O Ta O O O O O O O O Al O O Al O Ta Ta O O Ta Ta O O O", "tags": "110001111000001110101000011001101010100010010100000011001001111111111100121211121111221212211211111221221222122112122122212212122222111122121211111111111111111111111111111111111111", "positions_angstrom": [[3.224, 1.873, 11.687], [7.398, 3.829, 10.374], [5.775, 4.204, 5.334], [0.482, 7.724, 5.977], [7.397, 4.171, 7.344], [2.834, 3.427, 9.639], [5.521, 0.261, 10.294], [3.11, 8.402, 17.042], [6.567, 4.072, 11.72], [7.151, 4.893, 5.897], [1.87, 5.605, 8.213], [2.647, 4.184, 8.223], [4.549, 8.046, 6.235], [10.038, 4.964, 7.209], [7.082, 2.592, 9.45], [7.386, 5.176, 9.525], [6.508, 6.524, 9.529], [0.224, 9.252, 5.433], [7.608, 7.709, 9.529], [6.677, 8.81, 7.348], [4.433, 9.544, 10.106], [1.114, 0.074, 5.886], [10.056, 5.0, 5.578], [2.691, 8.866, 8.138], [0.391, 0.531, 7.254], [1.6, 1.055, 13.683], [3.269, 1.915, 10.106], [0.072, 7.45, 7.553], [1.223, 1.496, 5.104], [10.149, 5.897, 9.731], [0.535, 2.363, 11.49], [8.544, 4.627, 5.073], [2.876, 9.608, 9.588], [0.797, 4.043, 5.097], [2.405, 0.661, 9.459], [3.434, 2.932, 5.388], [6.853, 10.271, 9.521], [5.918, 7.465, 6.866], [4.088, 4.281, 7.488], [10.306, 6.548, 5.095], [2.302, 3.877, 13.373], [8.363, 1.619, 7.439], [0.286, 5.98, 8.233], [0.423, 5.339, 12.162], [2.669, 10.062, 5.939], [6.746, 5.662, 12.136], [9.507, 0.617, 8.061], [7.537, 9.067, 8.694], [5.611, 6.534, 8.158], [2.092, 7.518, 5.925], [8.942, 9.605, 8.166], [4.738, 3.371, 6.291], [9.045, 3.704, 10.772], [9.73, 1.257, 9.551], [7.131, 2.637, 7.828], [1.788, 3.089, 7.351], [8.371, 5.942, 11.915], [5.706, 2.26, 7.062], [6.842, 6.506, 5.929], [7.44, 10.026, 13.552], [5.941, 0.627, 11.796], [9.62, 2.004, 10.964], [7.159, 0.96, 12.821], [5.876, 6.526, 11.039], [4.789, 1.556, 9.637], [4.501, 1.272, 14.494], [3.234, 9.325, 13.27], [2.05, 8.883, 10.815], [2.339, 8.343, 12.318], [9.691, 5.317, 11.17], [1.808, 2.898, 5.713], [3.081, 8.616, 6.573], [2.801, 5.744, 17.946], [2.047, 8.893, 24.923], [8.964, 5.308, 21.245], [5.547, 8.891, 24.919], [5.619, 5.208, 21.317], [0.279, 5.912, 20.651], [10.093, 7.522, 16.89], [3.798, 2.494, 24.485], [2.25, 2.554, 18.445], [2.21, 0.561, 17.88], [9.904, 1.958, 16.659], [0.412, 9.931, 15.269], [3.8, 3.963, 23.094], [7.299, 3.962, 23.103], [7.229, 6.268, 20.709], [2.056, 6.45, 24.867], [3.588, 7.648, 20.41], [0.297, 3.966, 23.106], [7.297, 2.489, 24.49], [4.368, 4.074, 19.081], [2.037, 10.403, 21.154], [9.047, 6.449, 24.874], [3.971, 5.724, 20.295], [0.342, 0.987, 20.826], [3.459, 9.826, 16.292], [5.722, 6.499, 19.233], [2.116, 5.264, 21.127], [2.051, 3.642, 24.915], [7.301, 1.237, 22.903], [3.749, 9.538, 20.41], [3.806, 6.491, 22.909], [0.29, 1.24, 22.908], [8.558, 3.089, 18.509], [5.55, 5.08, 23.391], [0.295, 9.212, 23.109], [7.3, 6.49, 22.912], [7.683, 8.177, 20.298], [3.796, 9.211, 23.102], [9.045, 3.641, 24.923], [0.185, 3.062, 18.368], [7.716, 4.666, 17.492], [3.799, 7.742, 24.496], [0.99, 5.861, 17.008], [0.297, 7.745, 24.502], [9.047, 5.082, 23.399], [8.52, 10.02, 18.663], [5.548, 1.198, 24.855], [7.297, 7.742, 24.499], [3.796, 1.236, 22.903], [0.247, 5.078, 18.759], [7.299, 9.209, 23.105], [5.549, 6.447, 24.868], [8.046, 1.221, 17.562], [0.296, 2.494, 24.493], [5.486, 9.296, 18.845], [5.548, 10.325, 23.386], [0.299, 6.492, 22.917], [9.045, 8.893, 24.927], [2.046, 10.329, 23.392], [5.545, 3.639, 24.916], [8.991, 8.053, 18.524], [10.478, 7.628, 19.789], [6.731, 1.19, 19.227], [6.06, 0.854, 16.747], [2.046, 1.202, 24.86], [9.046, 10.329, 23.393], [7.323, 10.167, 20.459], [2.05, 5.082, 23.393], [4.47, 7.524, 16.933], [9.043, 1.198, 24.866], [0.702, 6.051, 14.872], [5.481, 10.117, 21.281], [9.109, 0.089, 21.249], [0.407, 1.3, 15.134], [0.988, 8.074, 13.243], [9.27, 4.737, 16.316], [7.409, 2.931, 16.193], [0.215, 8.119, 15.046], [0.216, 2.856, 20.355], [9.075, 3.157, 15.479], [5.846, 7.772, 18.061], [1.845, 2.387, 12.572], [8.448, 1.401, 11.877], [8.206, 6.11, 18.789], [10.006, 2.512, 14.215], [3.345, 3.869, 17.565], [8.885, 7.92, 14.564], [6.17, 5.533, 16.426], [6.216, 5.852, 13.622], [8.363, 10.43, 16.018], [5.754, 8.252, 14.799], [1.443, 3.983, 16.665], [2.544, 9.024, 18.429], [7.276, 8.122, 17.052], [5.837, 2.148, 15.446], [3.851, 0.719, 19.002], [3.5, 5.924, 14.718], [5.405, 0.48, 18.313], [4.579, 3.198, 16.332], [5.219, 6.478, 15.138], [1.894, 5.636, 13.427], [2.009, 1.295, 16.026], [2.896, 6.808, 12.252], [3.081, 0.228, 14.585], [7.512, 9.041, 15.172], [1.952, 7.705, 16.171], [6.848, 2.051, 13.942], [0.465, 0.761, 18.779]]}, "structure_after_r2SCAN": {"cell_angstrom": [10.5, 10.5, 30.0], "elements": "O Si O Si O O Si Si O Si O Si O O O O Si O O O O Si Si O O O Si O O O O O Si O O O O Si O O O O Si O O Si Si Si O O O Si O O Si O O O O O O Si Si O O O O O Si Si Si Si O O O O O Hf O Hf O Hf O O O O Hf O O O Hf O O O Hf Hf O O O O O Hf O O O Hf O O O O O Hf Hf Hf Hf Hf Hf O O Hf O O O O Hf Hf O Hf O O Hf O Hf O O O O Hf Hf Hf O O O O O Al O O O Ta O Al Al Al O O O Ta O O O O O O O O Al O O Al O Ta Ta O O Ta Ta O O O", "tags": "110001111000001110101000011001101010100010010100000011001001111111111100121211121111221212211211111221221222122112122122212212122222111122121211111111111111111111111111111111111111", "positions_angstrom": [[3.228, 1.85, 11.698], [7.444, 3.815, 10.363], [5.775, 4.204, 5.334], [0.482, 7.724, 5.977], [7.397, 4.171, 7.344], [2.844, 3.415, 9.631], [5.533, 0.242, 10.315], [3.259, 8.183, 17.05], [6.613, 4.041, 11.705], [7.151, 4.893, 5.897], [1.87, 5.605, 8.213], [2.647, 4.184, 8.223], [4.549, 8.046, 6.235], [10.038, 4.964, 7.209], [7.094, 2.587, 9.442], [7.409, 5.16, 9.511], [6.526, 6.506, 9.524], [0.224, 9.252, 5.433], [7.62, 7.698, 9.505], [6.677, 8.81, 7.348], [4.452, 9.527, 10.089], [1.114, 0.074, 5.886], [10.056, 5.0, 5.578], [2.691, 8.866, 8.138], [0.391, 0.531, 7.254], [1.742, 0.92, 13.722], [3.28, 1.907, 10.123], [0.072, 7.45, 7.553], [1.223, 1.496, 5.104], [10.157, 5.877, 9.721], [0.546, 2.264, 11.544], [8.544, 4.627, 5.073], [2.89, 9.596, 9.595], [0.797, 4.043, 5.097], [2.426, 0.652, 9.46], [3.434, 2.932, 5.388], [6.859, 10.272, 9.515], [5.918, 7.465, 6.866], [4.088, 4.281, 7.488], [10.306, 6.548, 5.095], [2.344, 3.802, 13.365], [8.363, 1.619, 7.439], [0.286, 5.98, 8.233], [0.487, 5.272, 12.131], [2.669, 10.062, 5.939], [6.8, 5.629, 12.122], [9.507, 0.617, 8.061], [7.537, 9.067, 8.694], [5.611, 6.534, 8.158], [2.092, 7.518, 5.925], [8.942, 9.605, 8.166], [4.738, 3.371, 6.291], [9.09, 3.666, 10.757], [9.75, 1.247, 9.546], [7.131, 2.637, 7.828], [1.788, 3.089, 7.351], [8.422, 5.909, 11.894], [5.706, 2.26, 7.062], [6.842, 6.506, 5.929], [7.506, 9.938, 13.564], [5.97, 0.552, 11.822], [9.637, 1.957, 10.981], [7.199, 0.872, 12.846], [5.913, 6.496, 11.036], [4.808, 1.549, 9.673], [4.664, 1.089, 14.557], [3.368, 9.216, 13.208], [2.075, 8.855, 10.814], [2.431, 8.252, 12.286], [9.744, 5.282, 11.17], [1.808, 2.898, 5.713], [3.081, 8.616, 6.573], [2.926, 5.573, 17.656], [2.353, 8.495, 24.921], [9.286, 5.062, 21.226], [5.853, 8.493, 24.917], [5.987, 4.866, 21.31], [0.575, 5.761, 20.695], [10.215, 7.362, 16.886], [4.104, 2.096, 24.484], [2.388, 2.346, 18.42], [2.433, 0.351, 17.907], [10.06, 1.78, 16.747], [0.524, 9.8, 15.314], [4.106, 3.565, 23.093], [7.606, 3.564, 23.102], [7.542, 6.013, 20.71], [2.362, 6.052, 24.866], [3.857, 7.326, 20.375], [0.603, 3.568, 23.105], [7.603, 2.091, 24.488], [4.397, 3.943, 19.066], [2.3, 10.018, 21.188], [9.353, 6.051, 24.873], [4.268, 5.422, 20.468], [0.61, 0.587, 20.83], [3.599, 9.607, 16.282], [6.018, 6.199, 19.206], [2.373, 4.966, 21.154], [2.357, 3.244, 24.913], [7.607, 0.839, 22.902], [4.002, 9.23, 20.409], [4.112, 6.093, 22.907], [0.596, 0.842, 22.907], [8.682, 2.961, 18.556], [5.856, 4.682, 23.39], [0.601, 8.814, 23.108], [7.606, 6.092, 22.911], [7.877, 7.955, 20.285], [4.102, 8.813, 23.101], [9.351, 3.242, 24.921], [0.326, 2.849, 18.494], [7.849, 4.548, 17.525], [4.105, 7.344, 24.494], [1.048, 5.625, 16.959], [0.603, 7.347, 24.501], [9.353, 4.683, 23.397], [8.706, 9.875, 18.682], [5.855, 0.799, 24.853], [7.604, 7.344, 24.498], [4.102, 0.838, 22.902], [0.537, 4.839, 18.838], [7.606, 8.811, 23.103], [5.855, 6.049, 24.867], [8.157, 1.098, 17.625], [0.602, 2.095, 24.491], [5.655, 9.09, 18.833], [5.854, 9.927, 23.384], [0.606, 6.094, 22.916], [9.351, 8.495, 24.925], [2.352, 9.931, 23.39], [5.851, 3.241, 24.914], [9.204, 7.903, 18.562], [10.708, 7.459, 19.797], [6.911, 0.994, 19.329], [6.154, 0.826, 16.867], [2.352, 0.803, 24.858], [9.352, 9.931, 23.391], [7.577, 9.965, 20.513], [2.356, 4.684, 23.391], [4.638, 7.33, 16.956], [9.35, 0.8, 24.864], [0.807, 5.924, 14.84], [5.746, 9.76, 21.294], [9.414, -0.328, 21.264], [0.582, 1.151, 15.213], [1.128, 7.948, 13.264], [9.461, 4.602, 16.4], [7.588, 2.806, 16.213], [0.346, 7.992, 15.082], [0.363, 2.462, 20.41], [9.281, 3.02, 15.578], [6.035, 7.549, 18.084], [1.853, 2.285, 12.641], [8.459, 1.34, 11.866], [8.515, 5.933, 18.783], [10.188, 2.368, 14.299], [3.426, 3.715, 17.499], [9.016, 7.851, 14.562], [6.377, 5.423, 16.374], [6.325, 5.81, 13.614], [8.412, 10.348, 16.028], [5.856, 8.156, 14.827], [1.537, 3.753, 16.62], [2.776, 8.793, 18.462], [7.443, 7.985, 17.056], [5.972, 2.055, 15.485], [4.019, 0.51, 19.108], [3.618, 5.893, 14.619], [5.574, 0.306, 18.421], [4.71, 3.148, 16.256], [5.337, 6.377, 15.156], [2.001, 5.573, 13.387], [2.2, 1.109, 16.053], [2.963, 6.717, 12.134], [3.233, 0.063, 14.601], [7.622, 8.929, 15.194], [2.059, 7.558, 16.183], [6.914, 1.982, 13.948], [0.712, 0.405, 18.795]]}, "run_times": ["melt and quench of 2 cells with the learned potential PET-MAD, 64 runs (180 atoms): 3,320 to 6,117 s each on 4 vCPUs (AMD EPYC, Intel Xeon).", "r²SCAN relaxation, 128 runs (180 atoms): 128 to 906 s each on 16 vCPUs (AMD EPYC, Intel Xeon).", "HSE06 single point, 4 runs (180 atoms): 454 to 671 s each on 16 vCPUs (AMD EPYC)."]}